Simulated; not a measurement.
{"formula": "Ca5(PO4)3F", "space_group": "P6_3/m", "property": "a first look at the mean thermal expansion and, from orthorhombic up, each axis's", "method": {"name": "quasi-harmonic phonons in a learned potential, starting from the crystal as relaxed in r²SCAN", "program": "the learned potential PET-OMAD", "settings": {"potential": "PET-OMAD"}, "run_in": "PET-OMAD", "by_quantity": ["bulk modulus: PET-OMAD, Reuss's bound at 300 K, on a structure that the potential relaxed and DFT didn't", "Grüneisen parameter: PET-OMAD, quasi-harmonic to first order, on a structure that the potential relaxed and DFT didn't, at 300 K", "heat capacity: PET-OMAD, quasi-harmonic to first order, at constant pressure, on a structure that the potential relaxed and DFT didn't, at 300 K", "linear thermal expansion: PET-OMAD, quasi-harmonic to first order, on a structure that the potential relaxed and DFT didn't, at 300 K; a mean over directions", "mean linear thermal expansion: PET-OMAD, quasi-harmonic to first order, on a structure that the potential relaxed and DFT didn't; a mean over directions"], "in_general": "The potential, not DFT, relaxes the crystal, whose phonons are calculated with it pulled and pushed. Grüneisen's relation gives the expansion, at the volume of 0 K. A potential's phonons can change erratically with strain. Which axis expands most is often wrong. The potential gives the forces and stresses. Our own scripts relax the crystal and take its compliance and force constants by finite differences, phonopy interpolates those, and the scripts sum over the modes.", "caveats": ["In our test PET-OMAD ranked the axes rightly for only 11 of 22 crystals. It leaves out electrons, spins, defects, melting and other changes of phase, and any anharmonicity beyond the modes' shift with strain.", "This first-order formula was chosen here over the full quasi-harmonic one because it matched measured expansions better, and this crystal may have been among those compared."]}, "caution": "Some of these results are doubtful; see the notes after them.", "values": {"mean_linear_thermal_expansion_at_300_K_by_a_learned_potential_in_10⁻⁶/K": 13.8, "mean_linear_thermal_expansion_from_300_to_1000_K_by_a_learned_potential_in_10⁻⁶/K": 15.4, "mean_Grüneisen_parameter_at_300_K_by_a_learned_potential": 1.49, "thermal_pressure_coefficient_at_300_K_by_a_learned_potential_in_MPa/K": 3.56, "Reuss_bulk_modulus_at_300_K_by_a_learned_potential_in_GPa": "83.2 (and 88.7 at 0 K without vibrations)", "heat_capacity_at_constant_pressure_at_300_K_by_a_learned_potential_in_J/(K·mol_of_atoms)": 18.3, "thermal_expansion_along_a_at_300_K_by_a_learned_potential_in_10⁻⁶/K": 14.7, "thermal_expansion_along_b_at_300_K_by_a_learned_potential_in_10⁻⁶/K": 14.7, "thermal_expansion_along_c_at_300_K_by_a_learned_potential_in_10⁻⁶/K": 12.1}, "structure": {"cell": {"a": 9.365, "c": 6.869}, "sites": [["Ca", "4f", "1/3", "2/3", 0.0009], ["Ca", "6h", 0.0053, 0.2478, 0.25], ["P", "6h", 0.3986, 0.3686, 0.25], ["O", "6h", 0.1576, 0.6727, 0.25], ["O", "6h", 0.5333, 0.1225, 0.25], ["O", "12i", 0.0856, 0.3415, 0.5696], ["F", "2a", 0, 0, 0.25]], "relaxed_in": "r²SCAN", "starting_structure": "a measured one from the Crystallography Open Database"}, "notes_on_the_results": {"notes": ["Thermal expansion, quasi-harmonic to first order, in the learned potential PET-OMAD, which learned PBEsol. The potential itself relaxed the crystal, to 12.33 Å³ per atom, and every value here is for that structure, which DFT didn't relax. The phonons are on a dense mesh, with the crystal pulled and pushed a little. The axes are those of its cell in P6_3/m, with a = 9.35 and c = 6.85 Å. The values along them are very unsure: the length of our pulls alone can part two equivalent directions by 10 × 10⁻⁶/K, as it did when hcp Zr was treated as orthorhombic. In our test PET-OMAD ranked the axes rightly for only 11 of 22 crystals. It leaves out electrons, spins, defects, melting and other changes of phase, and any anharmonicity beyond the modes' shift with strain.", "At 300 K the mean linear coefficient is 13.8 × 10⁻⁶/K: 14.7 across c and 12.1 along c. The mean coefficient is 7.5 at 100 K, 12.1 at 200 K, 14.7 at 400 K, 15.2 at 500 K, 15.7 at 700 K and 16.0 at 1000 K, and averages 15.4 from 300 to 1000 K. The modes and the stiffness are kept as at 0 K, so a real crystal's coefficient usually rises further when hot.", "At 300 K the coefficient is the mean Grüneisen parameter, 1.49, times the heat capacity, 2.39 J/(K cm³), over three times the bulk modulus, 85.8 GPa by Reuss's bound, all at the volume that zero-point motion gives at 0 K. The first two multiply to the thermal pressure coefficient, by which the pressure rises at fixed volume: 3.56 MPa/K.", "The lowest third of the modes, at 142 cm⁻¹ on average and with 44% of their kinetic energy on O, have a Grüneisen parameter of 1.74, and add 7.2 × 10⁻⁶/K to the mean coefficient. For the middle third (303 cm⁻¹, 56% on O) those are 1.68 and 6.0, and for the highest (802 cm⁻¹, 71% on O) 0.38 and 0.6.", "If the cell were held, the thermal pressure would grow by 3.45 across c and 4.00 along c, in MPa/K. The compliances that turn that into strain, at the volume of 0 K, are S₁₁ + S₁₂ = 7.48, S₁₃ = −2.78 and S₃₃ = 7.83 per TPa.", "Zero-point motion changes the static crystal's volume by +0.99%, and warming to 300 K by a further +0.79%. That takes the bulk modulus from the static crystal's 88.7 GPa to 83.2. The heat capacity at 300 K is 17.9 J/(K·mol of atoms) at constant volume, and 18.3 at constant pressure."], "on_the_method": {"caveats": ["The phonons are on a dense mesh, with the crystal pulled and pushed a little. The axes are those of its cell in P6_3/m, with a = 9.35 and c = 6.85 Å. The values along them are very unsure: the length of our pulls alone can part two equivalent directions by 10 × 10⁻⁶/K, as it did when hcp Zr was treated as orthorhombic."]}}, "run_times": {"this_calculation": ["The learned potential PET-OMAD, relaxation (42 atoms): 12 s on 4 vCPUs (Intel Xeon).", "The learned potential PET-OMAD, relaxation, and quasi-harmonic phonons in supercells (42-atom unit cell): 4.8 min on 16 vCPUs (AMD EPYC).", "Together these used 78 vCPU-minutes."]}}